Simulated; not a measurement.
{"formula": "Pr(ClO3)3·2H2O", "space_group": "P2_12_12_1", "property": "effective masses", "method": {"name": "r²SCAN+rVV10 without spin–orbit coupling or phonons, as the bare bands' conductivity masses, averaged over each edge's carriers at 300 K", "program": "Our DFT code and BoltzTraP2 26.3.1"}, "notes": ["The layers lie in the ab plane.", "A carrier's mass is the harmonic mean over directions.", "The distance to the next band is the least at one k-point, among the states within 0.1 eV of the edge.", "A density-of-states mass gives the effective density of states at 300 K, and can lie under the conductivity mass where a band isn't parabolic.", "Real 4f levels, which are left out, can lie within the gap, and then take the place of a band edge.", "Values are capped at 50 mₑ. A heavier mass is only rough, and the interpolation's noise can make it far too light.", "Coordinates of k are in the reciprocal axes of the conventional cell.", "The remaining notes are on the crystal's structure and ground state.", "Pr is calculated as trivalent, with its 4f electrons held in the core, so their moment and levels are left out. Its PAW file is pslibrary's, regenerated with an added f projector that was set by agreement with VASP.", "Pr's filled 4f level can really lie above the anions' bands, and narrow the gap greatly.", "The gap in r²SCAN+rVV10 is usually too narrow, unless a real 4f level lies inside it."], "caution": "Some of these results are doubtful; see the notes after them.", "values": {"electron_mass_mₑ": 8.4, "electron_masses_by_direction_mₑ": {"along a": 5.4, "along b": 8.2, "along c": 21}, "electron_mass_within_layers_mₑ": 6.5, "electron_density_of_states_mass_mₑ": 6.3, "effective_density_of_conduction_states_at_300_K_per_cm3": 3.9e+20, "conduction_bottom_at": "Γ", "distance_to_the_next_conduction_band_eV": 0.0, "hole_mass_mₑ": 14, "hole_masses_by_direction_mₑ": {"along c": 5.2, "along b": "over 50", "along a": "over 50"}, "hole_mass_within_layers_mₑ": "over 50", "hole_density_of_states_mass_mₑ": 17, "effective_density_of_valence_states_at_300_K_per_cm3": 1.8e+21, "valence_top_at": "zone-boundary point k = (0, 0.5, 0)", "distance_to_the_next_valence_band_eV": 0.0}, "structure": {"cell": {"a": 5.771, "b": 12.261, "c": 12.909}, "sites": [["Pr", "4a", 0.2433, 0.0032, 0.2376], ["H", "4a", 0.0617, 0.1278, 0.5508], ["H", "4a", 0.0607, 0.8826, 0.4412], ["H", "4a", 0.1898, 0.0767, 0.9668], ["H", "4a", 0.2114, 0.81, 0.0762], ["Cl", "4a", 0.2194, 0.6961, 0.7672], ["Cl", "4a", 0.2392, 0.6305, 0.3973], ["Cl", "4a", 0.2574, 0.5772, 0.0955], ["O", "4a", 0.0047, 0.3975, 0.6345], ["O", "4a", 0.0193, 0.5643, 0.4128], ["O", "4a", 0.0467, 0.3547, 0.2657], ["O", "4a", 0.0632, 0.6217, 0.7084], ["O", "4a", 0.0809, 0.4556, 0.8757], ["O", "4a", 0.0983, 0.5982, 0.1857], ["O", "4a", 0.2039, 0.1236, 0.5914], ["O", "4a", 0.2028, 0.6626, 0.0179], ["O", "4a", 0.1856, 0.9293, 0.4164], ["O", "4a", 0.2034, 0.32, 0.9974], ["O", "4a", 0.2377, 0.7952, 0.7018]], "relaxed_in": "r²SCAN+rVV10", "starting_structure": "a calculated one from the Materials Project"}, "ground_state": {"method": "r²SCAN+rVV10", "program": "our DFT code", "energy_above_hull_meV_per_atom": 76, "magnetic_order_without_4f_moments": "none"}, "notes_on_the_results": {"notes": ["The valence band comes within 0.02 eV of its top at Γ too.", "Holes, whose edge lies at the zone-boundary point k = (0, 0.5, 0): 5.22 mₑ along c, 120 along b and 140 along a, with a harmonic mean of 14.4. Within the layers the mass runs from 120 mₑ along b to 140 along a, with a harmonic mean of 130. Their band comes within 0.02 eV of that edge at Γ, where the gap counts as direct. Their density-of-states mass, with all bands and valleys, is 17.2 mₑ. Two bands meet at the edge, to within 5 meV."], "on_the_method": {"known_error": "We have no test on bands as narrow as its electrons' and holes', whose masses depend strongly on the functional, and whose real carriers often hop as small polarons."}}, "run_times": {"this_property": ["Our DFT code, r²SCAN+rVV10 single point with band energies, 6 runs (76 atoms, 12 k-points): from 15 s (bands at 1 k-point) to 6.6 min (bands at 320 k-points) on 16 vCPUs (AMD EPYC), summing to 17 min.", "BoltzTraP2, band interpolation and Boltzmann transport (76 atoms, 27 bands, 203 irreducible k-points): 6 s on 4 vCPUs (AMD EPYC).", "Together these used 4.6 vCPU-hours."]}}